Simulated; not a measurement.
{"formula": "BeAl2O4", "space_group": "Pnma", "property": "the electronic and static permittivities, Born charges and optical vibrations at Γ", "method": {"name": "the dielectric response, starting from the crystal as relaxed in revPBE+D3", "program": "our DFT code", "run_in": "revPBE+D3", "as_run": ["Our DFT code calculated the response to a field and the vibrations at Γ by perturbation theory in revPBE+D3, for the relaxed crystal."], "by_quantity": ["birefringence: revPBE+D3, of the electrons alone, at long wavelengths; in size", "refractive index: revPBE+D3, of the electrons alone, at long wavelengths"], "in_general": "Perturbation theory gives the electronic permittivity and, except in most magnets, the Born charges. Where it can't take the ground state's functional, another stands in. Harmonic vibrations give the ions' part. Against measurements, r²SCAN's electronic permittivity was typically 5% off (HSE06's 2%), at worst 31% high or 66% low, and the top frequency 3%. Across 120 crystals, r²SCAN's static permittivity was typically 4% off below 20, and 21% above. Our DFT code gives the electrons' response and force constants. A repeat uses VASP. Our own scripts take slopes where runs give only forces or Berry phases, impose symmetry and sum rules, find the modes, and apply Gonze and Lee's formulas."}, "notes": ["Our DFT code calculated the response to a field and the vibrations at Γ by perturbation theory in revPBE+D3, for the relaxed crystal."], "structure": {"cell": {"a": 9.417, "b": 5.483, "c": 4.433}, "sites": [["Be", "4c", 0.0926, 0.25, 0.432], ["Al", "4a", 0, 0, 0], ["Al", "4c", 0.2724, 0.25, 0.9945], ["O", "4c", 0.0903, 0.25, 0.7851], ["O", "4c", 0.433, 0.25, 0.2405], ["O", "8d", 0.1637, 0.0154, 0.2563]], "relaxed_in": "revPBE+D3", "starting_structure": "a measured one from the Crystallography Open Database"}, "values": {"electronic_permittivity": 3.15, "static_permittivity": 9.0, "refractive_index": 1.774, "birefringence": 0.008, "lowest_optical_vibration_at_Γ_in_cm⁻¹": 160, "highest_vibration_at_Γ_without_the_longitudinal_shift_in_cm⁻¹": 971, "highest_vibration_at_Γ_with_the_longitudinal_shift_in_cm⁻¹": 1087}, "notes_on_the_results": {"notes": ["Electronic permittivity ε∞, with the ions held: 3.14 along a, 3.16 along b and 3.14 along c, with a mean of 3.15. Well below the gap and above the vibrations, the mean gives a refractive index of 1.774, and the birefringence is 0.008.", "Born charges in e, as means over directions: Be +1.76 (principal values +1.60, +1.70 and +1.98), Al1 +2.84 (principal values +2.67, +2.71 and +3.16), Al2 +3.06, O1 −1.92 (principal values −2.20, −1.78 and −1.78), O2 −1.92 (principal values −2.22, −1.79 and −1.74), O3 −1.91 (principal values −2.22, −1.80 and −1.72).", "Static permittivity, with the ions free and the cell held: 9.40 along a, 9.13 along b and 8.34 along c, with a mean of 8.96. Of the 5.81 that the ions add to the mean, 0.88 comes from the vibration at 492 cm⁻¹ (kinetic energy 63% Al, 24% O and 13% Be), 0.59 from that at 418 cm⁻¹ (55% Al, 29% O and 16% Be) and 0.54 from that at 543 cm⁻¹ (74% O and 26% Al). The lowest vibration that adds 0.1 or more is at 353 cm⁻¹ (83% Al and 16% O), and adds 0.33. The polar vibrations' mean frequency, weighted by what each adds and taken over inverse squares, is 482 cm⁻¹.", "Optical vibrations at Γ, without the longitudinal shift, run from 160 to 971 cm⁻¹, and number 81. The lowest one's kinetic energy is 49% Al and 43% O, and the highest one's 77% Be and 18% O. With the field that a long polar wave brings, the highest frequency in any direction is 1087 cm⁻¹, and that vibration's kinetic energy is 61% Be and 34% O."]}, "run_times": {"this_calculation": ["Our DFT code, revPBE+D3 DFPT Γ-point phonons, permittivity and Born charges with their ground state (28 atoms, 48 k-points): 3.1 min on 16 vCPUs (Intel Xeon)."]}}